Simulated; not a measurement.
{"formula": "LaAg", "space_group": "Pm-3m", "property": "relaxed structure and ground state", "method": {"name": "PBE", "program": "VASP 6.6.1", "in_general": "The crystal is relaxed with density functional theory in VASP, a plane-wave PAW code, using PBE, a GGA functional, with spin. DFT starts from a learned potential's guess (PET-MAD or PET-OMat) where that lies near the starting structure, and from the starting structure too where the guess goes far. A few collinear magnetic orders are tried wherever a moment survives, and the relaxation keeps the starting symmetry unless such an order lowers it. All this is at 0 K, for perfectly ordered crystals, without zero-point energy, spin–orbit coupling, a Hubbard U or long-range dispersion forces. VASP gives the energies, forces and stresses, and our own optimiser moves the atoms and the cell, with the stress corrected for the finite cutoff."}, "values": {"volume_Å3_per_atom": 28.13, "density_g_per_cm3": 7.28, "formation_energy_eV_per_atom": -0.265, "band_gap_eV": 0.0, "magnetic_order": "none"}, "structure": {"cell": {"a": 3.832}, "sites": [["La", "1a", 0, 0, 0], ["Ag", "1b", 0.5, 0.5, 0.5]], "relaxed_in": "PBE", "starting_structure": "a calculated one from the Materials Project", "before_relaxation": {"space_group": "Pm-3m", "cell": {"a": 3.811}, "sites": [["La", "1a", 0, 0, 0], ["Ag", "1b", 0.5, 0.5, 0.5]]}}, "notes_on_the_results": {"notes": ["Relaxed LaAg: space group Pm-3m, 2 atoms in the primitive cell, 28.13 Å³ per atom, 7.28 g/cm³", "Neighbours: La has 8 Ag at 3.32 Å and 6 La at 3.83 Å. Ag has 8 La at 3.32 Å [cube]. The shortest Ag–Ag distance is 3.83 Å.", "Formation energy: −0.265 eV per atom, from double hcp La (space group P6_3/mmc) and fcc Ag (space group Fm-3m).", "Magnetism: no moments. No lower state came from starting with parallel spins.", "Band gap (PBE): none, so it is a metal. The density of states at the Fermi level, averaged over about 0.1 eV, is 1.01 per eV per atom."]}, "run_times": {"this_calculation": ["The learned potential PET-MAD, first guess at the structure, which DFT may not use (2 atoms): 10 s on 4 vCPUs (AMD EPYC).", "VASP, PBE single point, 3 runs (2 atoms, light settings): from 10 s (686 k-points) to 20 s (686 k-points, spin-polarised) on 16 vCPUs, summing to 43 s.", "The learned potential PET-OMat, finite-difference Hessian to precondition DFT's relaxation, 2 runs (2 atoms): 9 to 10 s each on 4 vCPUs (AMD EPYC).", "VASP, PBE relaxation, 2 runs (2 atoms, 2 steps): 19 s (864 k-points) and 26 s (2,048 k-points) on 16 vCPUs.", "VASP, PBE single point with band energies (2 atoms, 864 k-points, bands at 85 k-points): 20 s on 16 vCPUs (AMD EPYC).", "Together these used 31 vCPU-minutes."]}}